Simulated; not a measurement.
{"formula": "InSbSeS2", "space_group": "P2_1/m", "property": "Mössbauer parameters", "of": {"nucleus": "121Sb"}, "method": {"name": "r²SCAN+rVV10", "program": "dft", "known_error": "In our tests its isomer shifts missed 16 measured ones by 0.5 mm/s on average, and its quadrupole couplings missed 83 measured ones of various elements, three of them Sb's, by 10% in the median."}, "notes": ["The parameters are for atoms at rest. Velocities are for the γ ray of 37.13 keV. The coupling is eQVzz, for the ground level's tabulated quadrupole moment Q of −543 mb (Stone, IAEA, INDC(NDS)-0833, 2021).", "The isomer shift is against InSb, from the density at the nucleus by a straight line that is fitted to the measured shifts of 16 sites. In our tests that line put InSb itself at +0.47 mm/s, and not at zero. How well it ranks similar crystals hasn't been tested.", "Spin–orbit coupling is left out, which can move the gradients at and beside In and Sb. In our tests it moved some heavy elements' by next to nothing, and Bi's in Bi₂Se₃ by over half.", "Where the asymmetry is near 1, the signs and Vzz's axis say little.", "The remaining notes are on the crystal's structure and ground state.", "The gap in r²SCAN+rVV10 is typically 20 to 30% too narrow, by our tests."], "structure": {"cell": {"a": 6.314, "b": 5.334, "c": 7.893, "beta": 99.1}, "sites": [["In", "2e", 0.1233, 0.25, 0.3747], ["Sb", "2e", 0.2368, 0.25, 0.9385], ["Se", "2e", 0.4739, 0.25, 0.2506], ["S", "2e", 0.8897, 0.25, 0.0651], ["S", "2e", 0.9236, 0.25, 0.6166]], "relaxed_in": "r²SCAN+rVV10", "starting_structure": "a calculated one from the Alexandria database"}, "values": {"sites": {"Sb": {"isomer_shift_mm_per_s": -6.45, "quadrupole_coupling_mm_per_s": -8.77, "Vzz_1e21_V_per_m2": 20.0, "asymmetry": 0.92, "Vzz_axis": "along b"}}}, "ground_state": {"method": "r²SCAN+rVV10", "program": "dft", "energy_above_hull_meV_per_atom": 123, "magnetic_order": "none"}, "notes_on_the_results": {"notes": ["By Löwdin's projections, Sb's valence shell holds 1.88 s and 2.36 p electrons, of which the p orbital along the axis of Vzz holds 0.71 electrons, and the two across it 0.83 each on average. These counts move charge from anions to cations, so they compare only between sites with like neighbours, and to about 0.03 electron. In our tests an imbalance of under 0.2 electron followed the gradient poorly. In a few test crystals an s electron was worth about −19 mm/s of shift, and a p electron +1."]}, "run_times": {"this_property": ["r²SCAN+rVV10 single point with electric field gradients (10 atoms, 150 k-points): 10 s on 16 vCPUs (AMD EPYC).", "r²SCAN+rVV10 single point (10 atoms, 150 k-points): 10 s on 16 vCPUs (AMD EPYC).", "Together these used 5.3 vCPU-minutes."]}}